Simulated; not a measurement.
{"formula": "PbTiF5", "space_group": "C2/c", "property": "refractive index and optical absorption", "method": {"name": "r²SCAN+U by independent particles, moved to HSE06's gap, without excitons, local fields, phonons or spin–orbit coupling", "program": "dft", "known_error": "We have no test on magnets, and in our tests on 54 other crystals with direct gaps over 1.2 eV, it missed the refractive index measured below the gap by 3% on average."}, "notes": ["In a magnet one shift for all transitions is crude, and those within an ion's own shell, which colour many such crystals, are missing. If p, d or f levels of Pb form a band edge, spin–orbit coupling mixes them, which can brighten a weak or forbidden transition, though not one that parity forbids, and can shrink the spread between polarisations.", "Spin–orbit coupling, which is left out, narrows the band gap by an estimated 0.13 eV, and may move the onsets by as much.", "The onsets share the error of HSE06's gap. In our tests on 44 magnetic insulators of 3d metals, HSE06 missed the measured gap, mostly an edge of absorption, by 0.7 eV on average, and was usually too wide.", "Coordinates of k are in the reciprocal axes of the conventional cell.", "The remaining notes are on the crystal's structure and ground state.", "In our tests on five chlorides and bromides, the gap in r²SCAN with a U was up to 1.5 eV too narrow. We have tested no fluoride, whose gap may be several eV too narrow.", "With spin–orbit coupling a gap in r²SCAN+U is usually too narrow, so it needn't be nearer the real one than the gap without.", "r²SCAN+U can choose the wrong magnetic order, or give one to a crystal that really has none.", "A U can give moments to a compound with one d electron that really has none, as it does the metal SrVO₃, and VO₂, whose ions really pair."], "caution": "Some of these results are doubtful; see the notes after them.", "values": {"refractive_index_at_long_wavelengths": 1.59, "electronic_permittivity": 2.53, "refractive_index_at_589_nm": 1.61, "refractive_index_at_589_nm_by_polarisation": {"at 3° from c": 1.6, "along b": 1.6, "nearly perpendicular to the bc plane": 1.63}, "birefringence_at_long_wavelengths": 0.036, "birefringence_at_589_nm": 0.037, "abbe_number": 44, "onset_of_direct_absorption_at_1_per_μm_eV": 4.28, "onset_above_band_gap_eV": 0.78, "onset_of_direct_absorption_at_10_per_μm_eV": 7.32, "direct_absorption_at_589_nm_per_μm": 0, "efficiency_of_an_ideal_solar_cell_0.5_μm_thick_by_direct_absorption_percent": 0.1}, "structure": {"cell": {"a": 9.381, "b": 6.939, "c": 7.96, "beta": 113.61}, "sites": [["Pb", "4e", 0, 0.4625, 0.25], ["Ti", "4a", 0, 0, 0], ["F", "4e", 0, 0.0682, 0.25], ["F", "8f", -0.0105, 0.2881, 0.9558], ["F", "8f", 0.2204, -0.0129, 0.6022]], "relaxed_in": "r²SCAN+U (U = 1.4 eV on Ti)", "starting_structure": "a calculated one from the Alexandria database"}, "ground_state": {"method": "r²SCAN+U", "program": "dft", "energy_above_hull_meV_per_atom": 9, "magnetic_order": "antiferromagnetic"}, "notes_on_the_results": {"notes": ["Every transition is moved up by 1.25 eV, which makes the least direct gap 3.55 eV, as in HSE06. The band gap in HSE06 is 3.50 eV, and without phonons nothing is absorbed between the two.", "The transition across r²SCAN+U's least direct gap, at the zone-boundary point k = (0.5, 0.5, −0.5), is forbidden or nearly so: its Kane energy 2|p|²/m is under 0.01 eV. No transition at that point up to 3.0 eV higher has a mean Kane energy of 1 eV.", "Direct absorption that is under 1 per μm, but can still matter in a thick piece, begins at the least direct gap of 3.55 eV.", "Some polarisation reaches 1 per μm at 4.25 eV, but from 4.37 to 4.53 eV none does, and only at 6.50 eV do they all. The first polarisation lies at 8° from c and the last at 34° from a, 72° apart. In between, the strongest absorption falls back to 0.34 per μm, at 4.43 eV.", "Up to 11 eV, the mean ε₂, smoothed by 0.1 eV, has peaks of 0.20 at 5.4 eV, 4.8 at 8.3 eV and 3.3 at 9.1 eV.", "A weaker band lies below the main absorption, and the onset at 1 per μm may be either's.", "The remaining notes are on the crystal's structure and ground state.", "In rougher runs, whose k-points may differ, another magnetic order lies only 2.1 meV per Ti above the one that is given, and has a gap in r²SCAN+U that is about 0.4 eV narrower."]}, "run_times": {"this_property": ["HSE06 single point with band energies (14 atoms, 45 k-points, bands at 7 k-points, spin-polarised): 32 s on 16 vCPUs (AMD EPYC).", "r²SCAN+U single point with independent-particle optics (14 atoms, 192 k-points, 120 bands, k·p interpolation between the k-points, spin-polarised): 1.8 min on 16 vCPUs (Intel Xeon).", "r²SCAN+U single point with independent-particle optics (14 atoms, 192 k-points, 1 k-point for the optics, 32 empty bands, spin-polarised): 29 s on 16 vCPUs (AMD EPYC).", "Together these used 45 vCPU-minutes."]}}